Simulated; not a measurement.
{"what": "The passage of one Al atom through monolayer 1H-TaS₂ with one Ta vacancy.", "series": ["Metals through monolayer 1H-TaS₂ with one Ta vacancy (the metal changes)", "Al through openings in monolayer 1H-TaS₂ (the opening changes)", "Al through sheets with one metal vacancy (the sheet changes)"], "method": "Plane-wave PAW DFT in our DFT code, with a smooth cutoff about 330 eV, Gaussian smearing of 0.1 eV, a dipole correction and a search for lower electronic states at each minimum and top. Structures, and every value that names no other method, are from rev-vdW-DF2 on a shifted 2×2 k-mesh, at its own lattice constant. The values of r²SCAN+rVV10, RPBE are single points at those structures, and not their own minima or saddles. RPBE has no dispersion. In our tests r²SCAN+rVV10 made cells of this sheet magnetic with no guest, which is probably false and makes that method's values noisy. Each value under energies includes the change that rev-vdW-DF2 gave on a shifted 4×4 k-mesh. The periodic cell is neutral, with one guest, and the sheet free-standing, with no substrate, metal film or field. Energies are static, with no zero-point or thermal terms, and with collinear spin and no spin–orbit coupling.", "search": "The learned potential PET-MAD-S 1.6 proposed the structures: it dropped the atom on up to ten spots of each face (or of one, where they're alike) and put it at 16 random places in the sheet, all within 2.5 Å of the defect's middle, and relaxed 4 ways through, of which 1 had its minima relaxed in DFT. The minima and tops given here were then relaxed in rev-vdW-DF2, with every atom free and the cell fixed, the tops by a climbing elastic band. The atom was also dropped into the widest channel, and straight over the potential's best landing, in rev-vdW-DF2 itself. The path is the lowest over all those hops, which may be joined through copies by symmetry. Hops that looked far lower than the highest weren't climbed. No path was tried on which the atom stays behind in place of one of the sheet's, so a lower route may exist. The landings and the path were chosen on the coarser k-mesh. In choosing the deepest minimum, one more within 0.15 eV of the lowest was also compared on the finer one.", "lab_check": "The barriers are unchecked, as we found no measured one for a metal's passage through a known opening. Against related measurements, mostly on supported sheets or bulk crystals, r²SCAN+rVV10 missed two of our marks. Taking a top under the free atom's energy plus 0.3 eV as passable, it gave 4 of 5 reported outcomes (3 of them inferred with DFT's help), but not the only one that was blocked, Au at bilayer silica. For K on graphene it gave a binding 46% (0.46 eV) stronger, and a height just over 7% lower, than those on graphite, against marks of 25% and 7%. It met our marks on 6 bond lengths in graphene's holes (1.2% off on average; 4 are EXAFS fits of N-doped carbon powders) and on adatoms' sites and magnetism (5 of 6 right, but not Co's site).", "known_errors": "The search can miss a lower path or minimum. A second one, with other random starts and twice the effort, moved 5 of 58 random cases' barriers by over 0.1 eV: one down by 0.4 eV (53%), and four up by 8 to 14%. Another learned potential led DFT to a barrier over 0.1 eV lower in 2 of 27 (by 4 to 5%), and to such a deeper minimum in 1 of 28 (by 7% of its binding). Cells about twice as large moved 10 barriers by 0.05 eV on average (1.5% of their mean, but 45% of the smallest), and their binding energies by up to 7%, though the cases that depend most on the k-mesh weren't among them. In 4 cases VASP, on the same structures, differed by up to 0.02 eV in the barrier (at most 8%) and up to 0.13 eV in the binding energy (29% of that one).", "definitions": "A minimum counts if the guest has pulled none of the sheet's atoms from its place and lies within 3.3 Å of the defect's axis, or else only where no other was found. A landing is the lowest such one that an atom dropped from that side relaxed into, which can lie within the sheet, or at which the proposed paths stopped at over 2.1 Å from the middle on that side, if the way from there has the same top. A barrier is the path's top over that landing, so it leaves out the energy to get away again afterwards. The binding energy is the free atom's and the empty sheet's, less that of the deepest minimum that counts, which needn't lie on the path. A height is over the sheet's middle plane, as that lies about the atom. The solid metal is fcc Al.", "empty_sheet": {"cell": "S32Ta15", "unstrained_lattice_constant_A": 3.325, "faces_are_alike": true, "widest_straight_channel_radius_to_the_nuclei_A": 1.86, "cell_moment_muB": {"rev-vdW-DF2": 0.0, "r²SCAN+rVV10": 0.96, "RPBE": 0.0}, "work_function_of_the_upper_face_eV": 5.86, "about": "This is the lowest form that was found from starts near the plain cut. One whose atoms have hopped to other sites could be lower.", "largest_move_as_the_opening_relaxed_A": 0.86}, "free_atom_moment_muB": {"rev-vdW-DF2": 1.0, "r²SCAN+rVV10": 1.0, "RPBE": 1.0}, "outcome": "A negative barrier means that those single points put the top's structure under the landing's, so that they show no barrier at that structure. In rev-vdW-DF2 the opening holds the atom 3.5 eV more tightly than the perfect sheet does, so getting away costs more than passing.", "energies": {"barrier_from_above_eV": {"rev-vdW-DF2": 0.03, "r²SCAN+rVV10": -0.03, "RPBE": 0.01}, "binding_energy_eV": {"rev-vdW-DF2": 6.9, "r²SCAN+rVV10": 7.53, "RPBE": 6.61}, "top_over_the_free_atom_eV": {"rev-vdW-DF2": -6.84, "r²SCAN+rVV10": -7.54, "RPBE": -6.56}, "top_over_the_deepest_minimum_eV": {"rev-vdW-DF2": 0.06, "r²SCAN+rVV10": 0.0, "RPBE": 0.04}, "deepest_minimum_over_the_solid_metal_eV": {"rev-vdW-DF2": -3.56}, "top_over_the_solid_metal_eV": {"rev-vdW-DF2": -3.5}, "deepest_minimum_over_an_adatom_on_the_perfect_sheet_eV": {"rev-vdW-DF2": -3.47, "r²SCAN+rVV10": -4.13, "RPBE": -3.7}, "top_over_an_adatom_on_the_perfect_sheet_eV": {"rev-vdW-DF2": -3.41, "r²SCAN+rVV10": -4.14, "RPBE": -3.66}}, "agreement": {"barrier_from_above": "The 3 functionals span 0.06 eV, and differ in sign.", "binding_energy": "The 3 functionals span 0.92 eV (13% of rev-vdW-DF2's value), and agree on the sign.", "top_over_the_free_atom": "The 3 functionals span 0.98 eV (14% of rev-vdW-DF2's value), and agree on the sign."}, "landing_from_above": {"height_A": 0.79, "nearest_neighbours_A": {"S": [2.25, 2.27, 2.27, 2.37]}, "guest_hirshfeld_moment_muB": 0.0, "guest_bader_charge_e": 2.21, "sheet_bonds_opened": ["S–S from 2.12 to 3.26 Å", "S–S from 2.13 to 3.28 Å"], "largest_move_of_a_sheet_atom_A": 1.0, "cell_moment_muB": {"rev-vdW-DF2": 0.0, "r²SCAN+rVV10": 0.21, "RPBE": 0.0}, "work_function_of_the_upper_face_eV": 6.04}, "deepest_minimum": {"height_A": -0.42, "nearest_neighbours_A": {"S": [2.31, 2.34, 2.35, 2.46, 2.47], "Ta": [3.19, 3.19]}, "guest_hirshfeld_moment_muB": 0.0, "guest_bader_charge_e": 2.2, "sheet_bonds_opened": ["S–S from 2.12 to 3.10 Å", "S–S from 2.13 to 3.23 Å"], "largest_move_of_a_sheet_atom_A": 1.17, "cell_moment_muB": {"rev-vdW-DF2": 0.0, "r²SCAN+rVV10": 0.17, "RPBE": 0.0}, "work_function_of_the_upper_face_eV": 6.09}, "top_of_the_path": {"height_A": -0.13, "nearest_neighbours_A": {"S": [2.38, 2.45, 2.45, 2.45, 2.46]}, "guest_hirshfeld_moment_muB": 0.0, "guest_bader_charge_e": 2.19, "sheet_bonds_opened": ["S–S from 2.12 to 3.13 Å", "S–S from 2.13 to 3.10 Å"], "largest_move_of_a_sheet_atom_A": 0.77, "cell_moment_muB": {"rev-vdW-DF2": 0.0, "r²SCAN+rVV10": 1.94, "RPBE": 0.92}, "work_function_of_the_upper_face_eV": 6.12, "energy_of_bending_the_sheet_alone_eV": 0.75}, "path": {"about": "From above to below, in rev-vdW-DF2, without the finer mesh. Energies count from the landing from above, and the images' include the smearing's entropy.", "steps": [{"minimum_eV": 0.0, "height_A": 0.79, "nearest_neighbours_A": {"S": [2.25, 2.27, 2.27, 2.37]}}, {"hop": "climbed", "top_eV": 0.02, "images_height_A": [0.79, 0.35, -0.13, -0.38, -0.79], "images_eV": [0.0, -0.03, 0.02, -0.03, 0.01], "images_cell_moment_muB": [0, 0, 0, 0, 0]}, {"minimum_eV": 0.0, "height_A": -0.79, "nearest_neighbours_A": {"S": [2.25, 2.27, 2.27, 2.37]}}], "crosses_this_far_from_the_axis_A": 0.1, "higher_paths_tops_eV": [0.81]}, "structures": {"about": "Cartesian positions in Å, from rev-vdW-DF2, of the guest and of 24 of the sheet's atoms about its way.", "cell": [[13.302, 0.0, 0.0], [-6.651, 11.52, 0.0], [0.0, 0.0, 17.0]], "empty": ["S 1.64 -0.95 1.35", "S 1.39 -0.86 -0.76", "Ta -1.85 3.03 -0.14", "S -0.05 1.65 0.78", "S 0.00 1.89 -1.33", "S -1.63 4.79 1.53", "Ta 1.71 -3.12 0.14", "S 3.33 -3.81 -1.53", "Ta 3.54 0.04 0.10", "S 4.96 -0.98 -1.55", "Ta 1.81 3.04 -0.10", "S 3.31 1.97 1.58", "S 3.36 1.88 -1.58", "S 1.63 4.79 1.55", "S -4.95 -0.94 1.52", "S -3.30 -3.82 -1.52", "Ta -3.27 -0.07 -0.10", "S -1.78 -1.04 1.64", "S -1.80 -1.02 -1.65", "S -3.28 1.90 1.48", "S -3.36 1.91 -1.67", "Ta -1.69 -2.81 0.10", "S -0.03 -3.86 1.66", "S 0.01 -3.79 -1.48"], "landing_from_above": ["Al -0.23 -0.14 0.91", "S 1.75 -1.02 1.59", "S 1.75 -1.01 -1.67", "Ta -1.63 2.92 -0.07", "S 0.00 2.02 1.58", "S -0.01 2.04 -1.70", "S -1.68 4.80 1.53", "Ta 1.72 -2.88 -0.06", "S 3.31 -3.87 -1.64", "Ta 3.30 -0.07 -0.19", "S 5.09 -0.98 -1.62", "Ta 1.58 2.89 -0.19", "S 3.26 1.89 1.36", "S 3.35 1.93 -1.68", "S 1.65 4.76 1.47", "S -5.10 -1.00 1.66", "S -3.27 -3.76 -1.50", "Ta -3.39 -0.01 0.21", "S -1.94 -1.12 2.01", "S -1.39 -0.80 -1.04", "S -3.30 1.97 1.60", "S -3.30 1.83 -1.49", "Ta -1.71 -2.93 0.21", "S 0.05 -3.84 1.60", "S -0.06 -3.77 -1.48"], "deepest_minimum": ["Al 0.00 -0.26 -0.49", "S 1.58 -0.87 1.31", "S 1.79 -1.05 -1.77", "Ta -1.62 2.89 0.24", "S 0.00 2.13 1.85", "S 0.00 1.88 -1.37", "S -1.70 4.89 1.67", "Ta 1.71 -2.93 -0.14", "S 3.38 -3.91 -1.64", "Ta 3.38 -0.01 -0.07", "S 5.03 -1.00 -1.59", "Ta 1.63 2.90 0.22", "S 3.35 1.87 1.60", "S 3.26 1.95 -1.48", "S 1.70 4.88 1.66", "S -4.99 -0.97 1.53", "S -3.38 -3.91 -1.64", "Ta -3.37 -0.01 -0.07", "S -1.57 -0.87 1.31", "S -1.79 -1.05 -1.77", "S -3.36 1.87 1.60", "S -3.26 1.95 -1.48", "Ta -1.72 -2.92 -0.14", "S 0.00 -3.76 1.43", "S 0.00 -3.87 -1.65"], "top_of_the_path": ["Al -0.06 0.03 -0.14", "S 1.72 -1.00 1.65", "S 1.64 -0.95 -1.48", "Ta -1.67 2.93 -0.06", "S 0.01 1.89 1.47", "S -0.01 1.98 -1.63", "S -1.66 4.77 1.57", "Ta 1.70 -2.88 0.09", "S 3.31 -3.81 -1.53", "Ta 3.34 -0.04 0.10", "S 4.96 -0.96 -1.52", "Ta 1.67 2.92 -0.02", "S 3.31 1.94 1.57", "S 3.31 1.88 -1.51", "S 1.66 4.82 1.55", "S -4.96 -0.95 1.57", "S -3.36 -3.85 -1.58", "Ta -3.37 -0.02 -0.06", "S -1.63 -0.95 1.46", "S -1.72 -0.98 -1.63", "S -3.30 1.90 1.49", "S -3.33 1.93 -1.59", "Ta -1.69 -2.90 -0.03", "S -0.02 -3.83 1.57", "S 0.03 -3.81 -1.51"]}, "run_times": ["relaxation with rev-vdW-DF2 in our DFT code (3 atoms): 9 s on 8 vCPUs (AMD EPYC).", "starting structures, relaxed by the learned potential PET-MAD-S 1.6 (47 atoms): 48 s on 4 vCPUs (AMD EPYC).", "rev-vdW-DF2 relaxations in our DFT code, with searches for lower electronic states, 29 runs (47 to 48 atoms): 83 to 623 s each on 16 vCPUs (AMD EPYC, Intel Xeon).", "a search for resting places and paths, by the learned potential PET-MAD-S 1.6 (48 atoms): 262 s on 8 vCPUs (AMD EPYC).", "rev-vdW-DF2 climbing elastic band in our DFT code, with a search for lower electronic states at its top, 3 runs (48 atoms): 263 to 394 s each on 16 vCPUs (AMD EPYC).", "single points in our DFT code, with searches for lower electronic states, by rev-vdW-DF2, r²SCAN+rVV10, RPBE, 6 runs (1 to 48 atoms): 67 to 1,765 s each on 16 vCPUs (AMD EPYC, Intel Xeon 6975P-C).", "single points in our DFT code, with searches for lower electronic states, by rev-vdW-DF2 (47 atoms): 186 s on 16 vCPUs (AMD EPYC).", "rev-vdW-DF2 relaxation of the solid metal in our DFT code (1 atoms): 9 s on 8 vCPUs (AMD EPYC)."]}